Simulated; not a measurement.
{"formula": "Rb2SrCdF6", "space_group": "Fm-3m", "property": "band gap", "method": {"name": "HSE06, without phonons or spin–orbit coupling, but for the values that name the coupling", "program": "dft"}, "notes": ["HSE06's band edges were sought on its k-mesh, at points where the ground state's bands lie at or near their edges, and where its own levels pointed to a narrower gap. So a place that symmetry doesn't fix is usually taken from those bands, and is only rough.", "Coordinates of k are in the reciprocal axes of the conventional cell."], "structure": {"cell": {"a": 9.131}, "sites": [["Rb", "8c", 0.25, 0.25, 0.25], ["Sr", "4a", 0, 0, 0], ["Cd", "4b", 0.5, 0.5, 0.5], ["F", "24e", 0.2578, 0, 0]], "relaxed_in": "r²SCAN", "starting_structure": "a calculated one from the Alexandria database"}, "values": {"band_gap_eV": 6.77, "gap_type": "indirect", "valence_top_at": "L", "conduction_bottom_at": "Γ", "least_direct_gap_eV": 7.3, "least_direct_gap_at": "near k = (0.18, 0, 0)", "band_gap_with_spin_orbit_eV": 6.75}, "ground_state": {"method": "r²SCAN", "program": "dft", "energy_above_hull_meV_per_atom": 42, "band_gap_eV": 5.49, "magnetic_order": "none"}, "notes_on_the_results": {"notes": ["The gap with spin–orbit coupling is HSE06's, less the 0.02 eV that the coupling takes from the gap in r²SCAN on this structure."], "on_the_method": {"known_error": "In our tests on 19 halides to which it gave over 6 eV, HSE06 was 2 eV narrower than the measured gap on average."}}, "run_times": {"this_property": ["HSE06 single point with band energies (10 atoms, 3×3×3 k-mesh, bands at 4 k-points): 4 s on 16 vCPUs (AMD EPYC).", "r²SCAN+SOC single point with band energies (10 atoms, 4×4×4 k-mesh, with a search for the band edges over many further k-points): 3 s on 16 vCPUs (AMD EPYC).", "Together these used 1.9 vCPU-minutes.", "Of these, the runs added for a study of the band edges with spin–orbit coupling (methods run: r²SCAN+SOC) used 48 vCPU-seconds.", "A calculation may also rest on runs that weren't added for it."]}}